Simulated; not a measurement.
{"formula": "Mg2Ag8Ga", "space_group": "C2/m", "property": "optical response and colour of a metal", "method": {"name": "r²SCAN", "program": "dft", "known_error": "In our tests on 21 metals, its reflectance near 633 nm missed the measured one by 4 percentage points in the median, but by 19 to 28 in copper, TiN and AuAl₂, and in an earlier test by 38 in VN."}, "notes": ["The spectrum is that of independent particles, without local fields or spin–orbit coupling. The free electrons' damping isn't calculated, but taken as 0.1 eV. The transitions between bands are smeared by 0.1 eV, and their lifetimes, which would smooth peaks and dips, are left out.", "A reflectance is a flat surface's at normal incidence, and the colour is that of its mirror reflection in daylight. They and ε are means over polarisations. The film is free-standing and has that mean ε, and the sunlight is AM1.5G. The sphere is far smaller than the wavelength, and a value for a range is a mean over photon energy.", "r²SCAN puts the filled d bands of Ag too high, so any transitions from them begin too low, in a true metal by some tenths of an eV.", "The lowest plasmon is taken as the first energy at which ε₁ rises through zero with an ε₂ under 2, or under 5 if that zero is sharp. The strongest peak of energy loss can lie far higher."], "structure": {"cell": {"a": 14.63, "b": 4.171, "c": 6.518, "beta": 106.61}, "sites": [["Mg", "4i", 0.2785, 0, 0.3525], ["Ag", "4i", 0.0923, 0, 0.445], ["Ag", "4i", 0.1777, 0, 0.9072], ["Ag", "4i", 0.3607, 0, 0.8183], ["Ag", "4i", 0.4582, 0, 0.273], ["Ga", "2a", 0, 0, 0]], "relaxed_in": "r²SCAN", "starting_structure": "a calculated one from the Alexandria database"}, "values": {"unscreened_plasma_energy_of_free_electrons_eV": 7.05, "least_unscreened_plasma_energy_over_polarisations_eV": 6.73, "polarisation_of_plasmon_and_onset": "none, as they are those of the mean ε", "lowest_plasmon_eV": 7.78, "interband_onset_eV": null, "reflectance_percent": {"450 nm": 68, "550 nm": 74, "633 nm": 84, "650 nm": 85}, "permittivity_at_633_nm": {"ε1": -17, "ε2": 6.9}, "interband_ε2": {"0.5 eV": 116, "0.75 eV": 56, "1 eV": 26, "1.25 eV": 14, "1.5 eV": 9.4, "2 eV": 6.2, "3 eV": 5.8, "5 eV": 3.2}, "plasmonic_quality_−ε1/ε2_at_633_nm": 2.4, "colour_CIELAB": {"L*": 90, "a*": 4, "b*": 6, "C*": 7}, "sunlight_absorbed_by_an_opaque_piece_percent": 17, "daylight_through_a_10_nm_film_percent": 38, "width_of_hyperbolic_range_eV": 0.0, "absorption_of_a_small_sphere_in_water_um2_per_um3": {"400 to 700 nm": 20, "700 to 1350 nm": 1.5}, "mean_interband_ε2_from_800_to_2500_nm": 37}, "ground_state": {"method": "r²SCAN", "program": "dft", "energy_above_hull_meV_per_atom": 20, "magnetic_order": "none"}, "notes_on_the_results": {"notes": ["The free electrons' plasma energy is 7.05 eV (7.2 at 50° from a, 7.2 along b and 6.7 at 33° from c). With the transitions between bands, the lowest plasmon lies at 7.78 eV, where the mean ε₁ rises through zero and ε₂, with the free electrons' part, is 1.9.", "The mean ε₂ of the transitions between bands is already over 1 at 0.3 eV, the lowest energy that is looked at, so no onset is given. A clear window, in which it stays under 1 just above the plasmon, is looked for only where the plasmon lies under 5 eV.", "The absorption of a small sphere of it in water has no strong, clear peak between 0.5 and 5 eV, but rises to 125 μm² per μm³ by 5 eV. The sphere's plasmon needs ε₁ near −3.5 and a small ε₂.", "From 7.53 eV to 7.93 eV, ε₁ is negative for one polarisation and positive for another. But to count as hyperbolic it has to be larger in size than ε₂ in both, and no such range is 0.05 eV wide. Within that stretch it comes nearest at 7.78 eV, where ε is −0.09 + 2.0i at 23° from c and 0.09 + 1.9i at 40° from a."]}, "run_times": {"this_property": ["r²SCAN single point with independent-particle optics (11 atoms, 360 k-points, 180-point k-mesh for the optics, 151 bands, k·p interpolation between the k-points): 51 s on 16 vCPUs (AMD EPYC)."]}}